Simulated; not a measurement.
{"formula": "ZnCr(BO3)2", "space_group": "R-3", "property": "magnetocrystalline anisotropy and orbital moments", "method": {"name": "r²SCAN with spin–orbit coupling, in the projected form, by second variation", "program": "dft", "known_error": "Our tests hardly cover such a crystal, and so don't give its error. r²SCAN has no unique form for spins that can tilt. On 60 random magnets with small cells, in the DFT code but with older PAW data and coarser k-meshes, the spin–orbit part in its multicollinear form, which we trust less, differed from the projected form's by a median of 21%, and had the other sign for 6. In the projected form, second variation came within 10% of self-consistent runs for 56 of the 58 of those that had both."}, "notes": ["The anisotropy is for 0 K, and includes the dipolar energy. We haven't tested the orbital moments against measurements.", "The remaining notes are on the crystal's structure and ground state.", "r²SCAN+U can choose the wrong magnetic order, or give one to a crystal that really has none."], "caution": "Some of these results are doubtful; see the notes after them.", "structure": {"cell": {"a": 4.609, "c": 14.351}, "sites": [["Zn", "3a", 0, 0, 0], ["Cr", "3b", 0, 0, 0.5], ["B", "6c", 0, 0, 0.2445], ["O", "18f", 0.0199, 0.3081, 0.2452]], "relaxed_in": "r²SCAN+U (U = 1 eV on Cr)", "starting_structure": "a calculated one from the Open Quantum Materials Database"}, "values": {"anisotropy_constant_MJ_per_m3": -0.49, "anisotropy_energy_meV_per_magnetic_atom": -0.27, "easy_plane_at_right_angles_to": "c", "direction_is_clear_of_the_known_error": null, "field_that_turns_it_out_of_the_plane_T": 4.6, "spin_magnetisation_T": 0.26, "orbital_moments_μB": {"spins along c": {"Cr": -0.02}, "spins along a": {"Cr": -0.036}}}, "ground_state": {"method": "r²SCAN+U", "program": "dft", "energy_above_hull_meV_per_atom": 71, "magnetic_order": "ferromagnetic"}, "notes_on_the_results": {"notes": ["These values may be far off, even in sign, since it is an insulator whose Cr has 2 of one spin's d orbitals, and none of the other's, over 80% full.", "Spin–orbit coupling is added to the collinear state by second variation. In r²SCAN the spin moments within atomic spheres are Cr 1.77 μB. This calculation leaves out the U, so its moments and gap differ from the ground state's. Without spin–orbit coupling, and on a rough k-mesh, the gap is about 0.1 eV.", "The spins come out lying in the plane at right angles to c. Along c they cost 0.268 meV per magnetic atom more, so K = −0.49 MJ/m³. In our tests on insulators semilocal functionals have missed by as much as this K, so which direction is easiest is in some doubt.", "In meV per magnetic atom, the energy along a less that along c is made of −0.263 from spin–orbit coupling in second variation and −0.005 from the dipolar fields between the atoms (without a sample's shape). Half the change in each element's spin–orbit energy is Zn +0.008, Cr −0.257, B +0.000, O −0.014. That splits what two elements cause together equally between them, and would add up to the first part if second order were exact.", "Orbital moments are means over a site's atoms, projected on orthogonalised (Löwdin) atomic orbitals, in second variation, and positive where parallel to the atom's spin.", "As a magnet it has no easy axis, and so no magnetic hardness.", "The dipolar part is summed over the spin density of the run without spin–orbit coupling. It leaves out each atom's field on itself, taking an atom to be all the points that lie nearest to it. With touching spheres as the atoms, it would be −0.008 meV per magnetic atom, in place of −0.005.", "In its projected form, r²SCAN sees the spin density only along the direction that is being tested, so a tilt of the spins away from that direction has no exchange field.", "The finest k-mesh has 1,568 points, with a smearing of 0.05 eV. The directions are compared by their free energies at that smearing. The PAW data and the cutoff, of 594 eV, are the defaults of the DFT code.", "The remaining notes are on the crystal's structure and ground state.", "In our tests on oxides of tetravalent or pentavalent Cr, so narrow a gap in r²SCAN with a U was typically a quarter of HSE06's. So it may be several times too narrow, though the only one that we could set against measurement was too wide."]}, "run_times": {"this_property": ["r²SCAN single point (10 atoms, 196 k-points, spin-polarised): 12 s on 4 vCPUs (Intel Xeon).", "NumPy and SciPy, dipolar sum over the spin density: 4 s on 4 vCPUs (Intel Xeon).", "r²SCAN single point with force-theorem magnetic anisotropy, continued from the converged state (10 atoms, 196 k-points, 1,568-point k-mesh for the non-self-consistent bands, spin-polarised): 92 s on 4 vCPUs (Intel Xeon).", "Together these used 7.2 vCPU-minutes."]}}